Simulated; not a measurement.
{"formula": "AgHg2AlTe4", "space_group": "I-42m", "property": "effective masses", "method": {"name": "r²SCAN+rVV10 without spin–orbit coupling or phonons, as the bare bands' conductivity masses, averaged over each edge's carriers at 300 K", "program": "The DFT code and BoltzTraP2 26.3.1", "known_error": "In our tests against HSE06 with spin–orbit coupling, r²SCAN's mean masses were 8% off for the electrons of 12 semiconductors and 13% off for the holes of nine, which were mostly too light."}, "notes": ["A carrier's mass is the harmonic mean over directions.", "The distance to the next band is the least at one k-point, among the states within 0.1 eV of the edge.", "Spin–orbit coupling on its heavy atoms can change the masses markedly.", "The remaining notes are on the crystal's structure and ground state.", "The ground state's two gaps alone don't show whether spin–orbit coupling has inverted the bands.", "r²SCAN+rVV10 puts Cu's and Ag's filled d levels too high, so such a compound's gap is typically 0.6 to 1.1 eV too narrow, and can close.", "With spin–orbit coupling a gap in r²SCAN+rVV10 is usually too narrow, unless the bands are inverted, so it needn't be nearer the real one than the gap without."], "values": {"electron_mass_mₑ": 0.067, "electron_masses_by_direction_mₑ": {"in the ab plane": 0.064, "along c": 0.072}, "electron_density_of_states_mass_mₑ": 0.06, "effective_density_of_conduction_states_at_300_K_per_cm3": 3.7e+17, "conduction_bottom_at": "Γ", "distance_to_the_next_conduction_band_eV": 1.94, "hole_mass_mₑ": 0.64, "hole_masses_by_direction_mₑ": {"in the ab plane": 0.66, "along c": 0.59}, "hole_density_of_states_mass_mₑ": 1.8, "effective_density_of_valence_states_at_300_K_per_cm3": 5.9e+19, "valence_top_at": "Γ", "distance_to_the_next_valence_band_eV": 0.0}, "structure": {"cell": {"a": 6.434, "c": 12.532}, "sites": [["Ag", "2a", 0, 0, 0], ["Hg", "4d", 0, 0.5, 0.25], ["Al", "2b", 0, 0, 0.5], ["Te", "8i", 0.2401, 0.2401, 0.3833]], "relaxed_in": "r²SCAN+rVV10", "starting_structure": "a calculated one from the Alexandria database"}, "ground_state": {"method": "r²SCAN+rVV10", "program": "dft", "energy_above_hull_meV_per_atom": 2, "magnetic_order": "none"}, "run_times": {"this_property": ["r²SCAN+rVV10 single point with band energies (8 atoms, 5×5×5 k-mesh, bands at 27 k-points): 18 s on 4 vCPUs (AMD EPYC).", "r²SCAN+rVV10 single point with band energies, 5 runs (8 atoms, 5×5×5 k-mesh): from 19 s (bands at 135 k-points) to 51 s (bands at 320 k-points) on 16 vCPUs, summing to 2.5 min.", "BoltzTraP2, band interpolation and Boltzmann transport (8 atoms, 4 bands, 642 irreducible k-points): 13 s on 4 vCPUs (AMD EPYC).", "Together these used 41 vCPU-minutes."]}}